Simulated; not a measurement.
{"material": "amorphous Si₆₇La₃₃ oxide", "nominal_atomic_percent": {"La": 11.64, "O": 64.73, "Si": 23.63}, "how_its_cells_were_made": "The learned potential PET-MAD-S 1.6 cooled 6 melts of about 102 atoms (starting temperature 3800 to 4300 K) at 84 to 94 K/ps, with its pressure corrected to DFT's, to 45% of their starting temperature, and then to 300 K in a few ps. VASP, in r²SCAN+rVV10 without spin, then relaxed each glass's atoms and volume at 0 K. Springs kept the hot anions from pairing. So fast a quench leaves more disorder than a real glass has, and the composition may really crystallise or unmix.", "cell": "Number 6 of 6. One cell's values scatter about the glass's.", "atoms_in_the_cell": {"La": 12, "O": 66, "Si": 24}, "structure": {"method": "A learned potential's quench, last relaxed in r²SCAN+rVV10 by our DFT code.", "cubic_cell_side_angstrom": 11.204, "positions_angstrom": {"La": [[3.18, 2.51, 11.17], [10.68, 3.03, 5.55], [3.45, 5.46, 4.19], [8.96, 9.62, 9.9], [10.89, 1.8, 10.18], [0.97, 9.52, 4.03], [8.44, 10.37, 5.61], [4.94, 5.04, 8.62], [6.57, 7.43, 0.85], [9.47, 4.63, 1.56], [5.2, 2.19, 6.07], [4.77, 9.96, 4.18]], "O": [[10.11, 6.15, 3.94], [5.11, 6.77, 10.14], [10.79, 9.08, 2.31], [1.02, 4.18, 8.31], [4.44, 1.33, 1.85], [11.1, 0.73, 2.69], [1.89, 2.42, 6.48], [10.71, 3.2, 3.18], [6.68, 1.26, 9.11], [2.3, 10.49, 8.15], [8.8, 10.73, 2.97], [1.8, 0.65, 10.35], [2.24, 7.02, 1.19], [7.16, 1.15, 6.48], [6.68, 6.99, 7.57], [7.94, 6.15, 2.61], [0.21, 6.51, 9.65], [6.51, 8.92, 5.6], [8.83, 4.09, 6.04], [3.86, 8.64, 0.16], [2.68, 7.09, 9.31], [3.55, 0.73, 5.18], [0.66, 8.27, 7.84], [10.41, 9.02, 5.76], [8.47, 5.27, 8.41], [7.97, 7.41, 9.94], [5.38, 9.95, 1.86], [6.81, 0.63, 0.97], [10.89, 6.43, 6.33], [0.26, 5.46, 1.47], [7.82, 2.88, 11.16], [9.34, 1.26, 4.69], [3.39, 4.57, 6.76], [1.24, 9.09, 10.18], [6.18, 3.24, 1.93], [3.33, 3.01, 8.75], [9.17, 0.59, 11.05], [4.83, 11.18, 7.98], [6.51, 3.82, 7.42], [4.73, 0.3, 10.71], [0.85, 0.33, 5.36], [8.6, 8.41, 3.64], [4.59, 7.25, 2.4], [8.8, 1.96, 2.07], [7.81, 6.65, 5.3], [9.2, 7.87, 7.79], [1.84, 2.15, 3.78], [1.03, 4.71, 4.91], [1.92, 4.81, 10.74], [4.61, 3.3, 4.01], [1.03, 2.43, 1.08], [2.86, 4.55, 1.95], [8.77, 2.56, 8.14], [4.31, 8.89, 8.73], [1.43, 7.19, 4.39], [11.0, 10.94, 9.1], [8.67, 11.03, 7.95], [5.23, 3.65, 10.65], [8.45, 8.93, 1.0], [2.89, 9.23, 2.7], [6.01, 1.15, 3.92], [7.15, 5.24, 0.38], [3.66, 9.43, 6.14], [10.55, 4.11, 10.35], [6.64, 9.93, 9.82], [5.11, 6.59, 5.45]], "Si": [[8.6, 6.8, 3.91], [7.82, 1.2, 7.95], [3.99, 7.89, 9.93], [3.73, 9.96, 7.63], [0.67, 2.21, 2.62], [2.4, 3.57, 7.56], [1.34, 10.59, 9.45], [10.59, 7.9, 6.89], [2.07, 1.32, 5.2], [9.54, 0.97, 3.14], [3.4, 8.07, 1.66], [9.23, 9.25, 2.35], [8.11, 1.45, 0.68], [5.31, 0.11, 1.06], [8.13, 3.99, 7.46], [1.82, 5.45, 1.13], [0.31, 6.14, 4.83], [6.5, 3.8, 0.41], [1.2, 7.74, 9.26], [0.58, 4.93, 9.76], [8.07, 6.85, 8.46], [5.34, 2.28, 2.97], [6.44, 7.31, 5.93], [5.72, 11.16, 9.4]]}}, "density": {"method": "The volume that VASP's r²SCAN+rVV10 gave after the learned potential's quench.", "known_error": "It was 4% from the measured density (root mean square) in 45 oxide glasses and dense films.", "g_per_cm3": 4.01}, "thermal_conductivity": {"method": "Calculated by the harmonic theory of Allen and Feldman, in r²SCAN+rVV10 without spin, by our plane-wave PAW DFT code. That relaxed the cell's atoms again at its volume, to 0.003 eV/Å, and found its force constants by perturbation theory, at 500 eV and Γ. They were interpolated to 4×4×4 wavevectors, with the long-ranged forces of the Born charges. A mode's diffusivity sums its couplings to the others by the heat flux, and we gave that sum's delta function a Gaussian's standard deviation of 1.3 meV, which is four spacings of the lower half of the modes. The modes have Bose–Einstein statistics, and the structure is frozen at every temperature. Anharmonicity, the long free paths of sound waves, any electrons' heat and a film's interfaces are left out.", "known_error": "It usually reads low, and it failed its check on films. For about 55 bulk oxide glasses at room temperature, it gave a median 0.8 of the measured value, and 0.65 to 1.1 for eight in ten. About a quarter of those were measured as diffusivities, which we multiplied by our own heat capacities. For 19 oxide and nitride films the median was 0.8 too, but that range was 0.5 to 1.6, and it predicted the changes between one laboratory's films no better than assuming none. In–Zn and In–Ga–Zn oxides read 0.45 to 0.75, and no oxide of Hf or Zr could be checked. Other temperatures are nearly unchecked, and the cold values can be much lower still, as Si₃N₄'s was at 100 K.", "at_300_k_w_per_m_k": 0.638, "along_x_y_and_z_at_300_k_w_per_m_k": [0.608, 0.678, 0.627], "by_temperature_w_per_m_k": {"100 K": 0.358, "150 K": 0.467, "200 K": 0.542, "250 K": 0.596, "300 K": 0.638, "400 K": 0.696, "500 K": 0.733, "600 K": 0.757}}, "dielectric_response": {"method": "Perturbation theory in r²SCAN+rVV10 by our DFT code, on a shifted 2×2×2 mesh, with the ions' part from the harmonic modes at Γ. One soft mode can dominate that part in a cell.", "known_error": "These weren't themselves checked against measurements. In 356 oxide cells both constants were a median 2% above those of a method in VASP, whose static constant erred by about 25% against measured oxides. That one was 1.6 to 1.8 times too high for five of nine films with much La or Zr, and only 0.4 to 0.6 of the four highest measured constants, those of Nb₂O₅, SrTa₂O₆, LaLuO₃ and a bismuth borate.", "electronic_dielectric_constant": 2.98, "static_dielectric_constant": 11.3, "mean_born_charges_e": {"La": 4.01, "O": -1.91, "Si": 3.25}}, "run_times": ["r²SCAN+rVV10 relaxation, perturbation theory with a field and Allen–Feldman sums in our DFT code (102 atoms): 562 s on 16 vCPUs (AMD EPYC)."]}